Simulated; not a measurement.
{"formula": "Pt2Ag7Au2", "space_group": "C2/m", "property": "electric field gradients and quadrupole couplings", "method": {"name": "r²SCAN", "program": "dft", "known_error": "These runs use's own PAW data, which differ from the ground state's."}, "notes": ["The gradients are for atoms at rest. Vzz is the tensor's principal value of largest size. A coupling is the size of eQVzz/h, for the isotope's tabulated quadrupole moment Q (Stone, IAEA, INDC(NDS)-0833, 2021). A site's number counts its element's sites in the structure's order.", "Spin–orbit coupling is left out, which can move the gradients at and beside Pt and Au. In our tests it moved some heavy elements' by next to nothing, and Bi's in Bi₂Se₃ by over half.", "We haven't compared a gradient at Pt with measurement, so the known error doesn't cover it."], "caution": "Some of these results are doubtful; see the notes after them.", "values": {"sites": {"Pt": {"Vzz_1e21_V_per_m2": 3.18, "asymmetry": 0.24}, "Ag1": {"Vzz_1e21_V_per_m2": -6.74, "asymmetry": 0.41}, "Ag2": {"Vzz_1e21_V_per_m2": 5.26, "asymmetry": 0.41}, "Ag3": {"Vzz_1e21_V_per_m2": -5.13, "asymmetry": 0.92}, "Au": {"Vzz_1e21_V_per_m2": -9.41, "asymmetry": 0.46, "Vzz_axis": "at 38° to its shortest bond (to Au)", "isotope": "197Au", "quadrupole_coupling_size_MHz": 124, "highest_NQR_line_MHz": 64.3}}}, "structure": {"cell": {"a": 7.343, "b": 7.78, "c": 6.918, "beta": 101.19}, "sites": [["Pt", "4g", 0, 0.3232, 0], ["Ag", "2c", 0, 0, 0.5], ["Ag", "4i", 0.1519, 0, 0.9163], ["Ag", "8j", 0.2325, 0.3159, 0.7057], ["Au", "4i", 0.3915, 0, 0.6445]], "relaxed_in": "r²SCAN", "starting_structure": "a calculated one from the Alexandria database"}, "ground_state": {"method": "r²SCAN", "program": "dft", "energy_above_hull_meV_per_atom": 91, "magnetic_order": "none"}, "notes_on_the_results": {"notes": ["By Löwdin's projections in the DFT code, Au's d orbitals hold 9.77 electrons, and dxy + dx²−y² − (dxz + dyz)/2 − dz² is +0.03, with z along the axis of Vzz. These counts move charge from anions to cations, so they compare only between sites with like neighbours, and to about 0.03 electron. A positive imbalance makes Vzz more positive, but uneven p orbitals, which aren't counted, often outweigh it.", "The gradient at Pt is what is left of large parts that cancel.", "The gradient at Au is less sure than the known error says. Those of linear gold(I) were 11 to 38% too small, and those of square-planar gold(III) up to 1.9 mm/s off, most of all where the measured one is near zero.", "At Pt, Ag1, Ag2 and Ag3, a coarser mesh of k-points may change the gradient by up to a quarter, or by 0.04 × 10²¹ V/m² where it is small.", "Where the asymmetry is near 1, Vzz's sign and axis say little."]}, "run_times": {"this_property": ["r²SCAN single point with electric field gradients (11 atoms, 1,008 k-points): 34 s on 16 vCPUs (Intel Xeon).", "r²SCAN single point with electric field gradients on a coarser k-mesh as a check (11 atoms, 486 k-points): 92 s on 4 vCPUs (Intel Xeon).", "r²SCAN single point (11 atoms, 486 k-points): 13 s on 16 vCPUs (AMD EPYC).", "Together these used 19 vCPU-minutes."]}}